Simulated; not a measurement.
{"formula": "Ag4SiO4", "space_group": "P4_2/n", "property": "band gap under pressure", "method": {"name": "r²SCAN, from cells of slightly less and more volume with the shape and atoms relaxed, at 0 K", "program": "dft", "known_error": "In our tests of r²SCAN on nine mostly stiff crystals without moments, the gap's dE/d ln V was on average 1.0 eV from the measured one and its dE/dP 7 meV per GPa, though a soft crystal's error per GPa can be many times that."}, "notes": ["The remaining notes are on the crystal's structure and ground state.", "r²SCAN puts Cu's and Ag's filled d levels too high, so such a compound's gap is typically 0.8 to 1.5 eV too narrow, and can close."], "caution": "Some of these results are doubtful; see the notes after them.", "structure": {"origin_choice": 2, "cell": {"a": 7.415, "c": 4.758}, "sites": [["Ag", "8g", 0.0733, 0.6389, 0.208], ["Si", "2a", 0.25, 0.25, 0.25], ["O", "8g", 0.0794, 0.1871, 0.0549]], "relaxed_in": "r²SCAN", "starting_structure": "a measured one from the Crystallography Open Database"}, "values": {"gap_slope_with_pressure_meV_per_GPa": -12.8, "gap_slope_with_log_volume_eV": 0.84, "least_direct_gap_slope_with_log_volume_eV": null, "hydrostatic_bulk_modulus_GPa": 66.0}, "ground_state": {"method": "r²SCAN", "program": "dft", "energy_above_hull_meV_per_atom": 0, "band_gap_eV": 0.97, "magnetic_order": "none"}, "notes_on_the_results": {"notes": ["With 2% less and more volume (steps of 0.02 in ln V), and the shape and atoms relaxed, the pressure changes by +1.38 and −1.26 GPa, which is a bulk modulus of 66.0 GPa. Each 1% of volume changes a by 0.02% and c by 0.96%.", "The r²SCAN gap changes by −18 meV when squeezed and by +15 meV when stretched, so dE/d ln V is 0.84 eV and dE/dP is −12.8 meV per GPa.", "The least direct gap changes by +43 meV when squeezed and by −52 meV when stretched. Those make no single slope. The squeezed side alone gives a dE/d ln V of −2.13 eV and the stretched side −2.58, and neither counts as a result.", "A slope of under 1 eV in the volume is within the method's error, so even its sign is unsure."]}, "run_times": {"this_property": ["r²SCAN relaxation in a fixed cell, 7 runs (18 atoms, 144 k-points): from 8 s (1 step) to 17 s (5 steps) on 16 vCPUs (AMD EPYC), summing to 95 s.", "r²SCAN single point with band energies, 3 runs (18 atoms, 90 k-points, bands at 33 k-points): 8 to 13 s each on 16 vCPUs (AMD EPYC), summing to 30 s.", "Together these used 33 vCPU-minutes."]}}